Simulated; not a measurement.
{"material": "Al0.75Sc0.25N with Y on 16.7% of the cation sites, stress-free", "series": ["Wurtzites with 8 Y on cation sites, in a cell of 48 formula units, stress-free: the host changes", "Al0.75Sc0.25N with 8 X on cation sites, in a cell of 48 formula units, stress-free: the element X changes", "Al0.75Sc0.25N with n Y on cation sites, in a cell of 48 formula units, stress-free: the number n changes"], "method": "Plane-wave PAW DFT in our DFT code, with static nuclei, in a neutral periodic cell of 48 formula units, Al28Sc12Y8N48. Structures were searched with the learned potential PET-MAD, which also proposed the steps, and relaxed on r²SCAN+rVV10's forces at the k-point (¼, ¼, ¼). Values in r²SCAN, PBEsol and LDA are each relaxed again in that functional, on its own lattice, and HSE06's are single points on the r²SCAN+rVV10 structures. Energies, gaps and charges are taken on four k-points that include Γ, after a search for lower electronic states, which also tries spin in the main method, and in the others if the gap is narrow. A gap is between the last filled and the first empty level there, a defect's included. The smooth cutoff is centred at 570 eV, or 510 eV in HSE06. The cell's size and c/a are free, and it keeps its hexagonal shape. The cations are in one fixed quasi-random arrangement. Coordinations are Hoppe's effective ones, with their weighted bond lengths. The dopants' and vacancies' sites aren't searched again in the reversed state, so it can differ in energy. Uniform reversal is a climbing elastic band on which the columns of atoms along c are held in step. The atoms are otherwise free. A barrier is its top over the starting state. That top wasn't tested for a second unstable direction, so a lower way may lie beside it. The polarisation is half the charge that a reversal moves along c, by Berry phases. Those phases, and the images' and the reversed state's energies, are at (¼, ¼, ¼). The steepest slope is the field along c at which the band's own path would run downhill throughout. Nothing is relaxed in a field, so it only estimates the intrinsic coercive field. Real films switch by nuclei and moving walls, at lower fields. The free path holds no atoms, and its barrier depends on the cell's size. It was searched with PET-MAD, on which its way between the saddles rests. The other methods have only the saddle that is highest in the main one.", "known_errors": ["The checks against measurements give mean differences, for r²SCAN+rVV10 unless another method is named. Our marks were set beforehand. A value's is in brackets, and changes between compositions or stresses have to be within 50% of their size, with 80% going the right way.", "The polarisation, against the remanent one of AlScN, AlBN, AlYN, AlGdN, GaScN and ZnMgO films: 7% off on 15 values (mark 10%); the changes are 37% off; 6 of 6 go the right way. This met our marks.", "The steepest slope of a uniform reversal's energy against its polarisation, in stress-free cells, against alloy films' coercive fields: 4.0 times as large on 9 values (mark 50%). This missed our marks. In clamped AlScN it's 6 times. Films switch by nuclei and moving walls.", "That slope's relative changes, against those of coercive fields: the changes are 39% off; 12 of 14 go the right way. This met our marks.", "Barriers have no measured values. Other dopants weren't checked, nor the effects of vacancies.", "VASP's r²SCAN+rVV10 differs by 1% on 6 barriers (of 228 meV per formula unit on average).", "In undoped crystals, on 24 barriers (of 409 meV per formula unit on average), the differences from the RPA are 3% for r²SCAN+rVV10, 4% for r²SCAN, 8% for PBEsol, 4% for LDA and 2% for HSE06.", "The free path is searched twice, the second time harder, and the lower sound one is kept. ", "Our DFT code warns that the Berry phases' mesh is coarse, but 2×2×4 k-points changed 7 polarisations by 0.2% at most.", "Another quasi-random arrangement of the dopants changed 12 uniform barriers by 4% on average, and 19 meV per formula unit at most."], "starting_state": {"r²SCAN+rVV10": {"a_A": 3.352, "c_A": 5.059, "c_over_a": 1.509, "mean_u": 0.4, "least_and_most_buckling_of_a_column_A": [0.27, 0.67], "volume_per_cation_site_A3": 24.6, "by_element": {"Al": {"coordination": 3.9, "bond_A": 1.917, "bader_charge_e": 2.48}, "Y": {"coordination": 4.1, "bond_A": 2.218, "bader_charge_e": 1.97}, "Sc": {"coordination": 4.0, "bond_A": 2.096, "bader_charge_e": 1.88}, "N": {"coordination": 3.6, "bond_A": 1.972, "bader_charge_e": -2.25}}}, "gap_eV": {"r²SCAN+rVV10": 3.34, "HSE06": 4.17}}, "uniform_reversal": {"by the layered hexagonal structure": {"motion": "Each buckled layer flattens, and buckles the other way.", "barrier_meV_per_formula_unit": {"r²SCAN+rVV10": 117.6, "r²SCAN": 126.6, "PBEsol": 79.8, "LDA": 75.5, "HSE06": 112.8}, "polarisation_uC_per_cm2": {"r²SCAN+rVV10": 100.3, "r²SCAN": 101.1, "PBEsol": 98.0, "LDA": 98.1}, "steepest_slope_as_a_field_there_and_back_MV_per_cm": {"r²SCAN+rVV10": [14.4, 15.8], "r²SCAN": [15.4, 16.7], "PBEsol": [10.5, 11.7], "LDA": [10.2, 11.2]}, "reversed_state's_energy_meV_per_formula_unit": {"r²SCAN+rVV10": -1.9, "r²SCAN": -2.2, "PBEsol": -1.6, "LDA": -1.2}, "r²SCAN+rVV10": {"anions'_mean_travel_against_the_cations_A": 1.019, "effective_charge_of_an_anion_over_that_travel_e": -3.02, "images": {"charge_switched_uC_per_cm2": [0.0, 6.6, 15.5, 27.1, 44.2, 69.7, 105.4, 136.1, 158.8, 174.5, 185.7, 194.2, 200.6], "energy_meV_per_formula_unit": [0.0, 6.0, 23.3, 48.8, 80.0, 106.6, 116.6, 107.4, 81.1, 49.7, 22.8, 4.5, -1.9], "largest_force_left_eV_per_A": 0.03}}, "top": {"r²SCAN+rVV10": {"a_A": 3.508, "c_A": 4.443, "c_over_a": 1.267, "mean_u": 0.5051, "least_and_most_buckling_of_a_column_A": [-0.04, 0.01], "volume_per_cation_site_A3": 23.67, "by_element": {"Al": {"coordination": 4.2, "bond_A": 1.982, "bader_charge_e": 2.49}, "Y": {"coordination": 4.8, "bond_A": 2.24, "bader_charge_e": 1.96}, "Sc": {"coordination": 4.7, "bond_A": 2.126, "bader_charge_e": 1.88}, "N": {"coordination": 4.2, "bond_A": 2.042, "bader_charge_e": -2.25}}}, "gap_eV": {"r²SCAN+rVV10": 1.77, "HSE06": 2.52}}}}, "lowest_free_path_found": {"search": "PET-MAD relaxed 10 paths, towards 1 reversed state. The one that was kept, by its r²SCAN+rVV10 top, began as the route by the layered hexagonal structure, taken by single columns. It has 16 high summits in PET-MAD, of which r²SCAN+rVV10 refined 1.", "barrier_meV_per_formula_unit": {"r²SCAN+rVV10": 46.4, "r²SCAN": 45.0, "PBEsol": 42.1, "LDA": 42.7, "HSE06": 43.2}, "r²SCAN+rVV10": {"barrier_eV_per_cell": 2.23, "barrier_over_the_lowest_uniform_one": 0.39, "columns_at_the_top": {"under a fifth of the way": 7, "on their way": 2, "over four fifths of the way": 15}}, "top": {"r²SCAN+rVV10": {"a_A": 3.376, "c_A": 5.021, "c_over_a": 1.487, "mean_u": 0.5311, "least_and_most_buckling_of_a_column_A": [-0.66, 0.63], "volume_per_cation_site_A3": 24.78, "by_element": {"Al": {"coordination": 3.9, "bond_A": 1.914, "bader_charge_e": 2.48}, "Y": {"coordination": 4.2, "bond_A": 2.234, "bader_charge_e": 1.98}, "Sc": {"coordination": 4.0, "bond_A": 2.097, "bader_charge_e": 1.88}, "N": {"coordination": 3.5, "bond_A": 1.97, "bader_charge_e": -2.25}}}, "gap_eV": {"r²SCAN+rVV10": 3.02, "HSE06": 3.81}}}, "changes": {"from": "AlN with Sc on 25% of the cation sites, stress-free", "the barrier to uniform reversal by the layered hexagonal structure, in meV per formula unit": {"r²SCAN+rVV10": 0.2, "r²SCAN": -0.2, "PBEsol": -5.6, "LDA": -4.3, "HSE06": -2.5, "methods_agree_on_the_sign": "too close to tell"}, "the barrier on the lowest free path found, in meV per formula unit": {"r²SCAN+rVV10": -28.8, "r²SCAN": -28.2, "PBEsol": -29.3, "LDA": -30.7, "HSE06": -29.1, "methods_agree_on_the_sign": "yes"}, "the polarisation that reverses by the layered hexagonal structure, in μC/cm²": {"r²SCAN+rVV10": -16.6, "r²SCAN": -16.2, "PBEsol": -17.6, "LDA": -18.5, "methods_agree_on_the_sign": "yes"}}, "r²SCAN+rVV10_structure_at_the_top_by_the_layered_hexagonal_structure": {"cell_A": [[10.523, 0.0, 0.0], [0.0, 12.15, 0.0], [0.0, 0.0, 8.886]], "fractional_positions": {"Al": "0.9999 0.0017 0.9791; 0.1620 0.2427 0.9793; 0.9985 0.1571 0.2152; 0.1726 0.4122 0.2153; 0.9982 0.0008 0.4692; 0.9964 0.1532 0.7319; 0.0037 0.4970 0.9830; 0.1606 0.9236 0.2259; 0.0074 0.5020 0.4657; 0.1648 0.7574 0.4762; 0.0009 0.6746 0.7288; 0.1574 0.9207 0.7211; 0.3369 0.1657 0.2194; 0.4965 0.4091 0.2286; 0.5098 0.2485 0.4666; 0.3360 0.5013 0.9804; 0.4952 0.7566 0.9788; 0.4961 0.9213 0.2144; 0.4887 0.7523 0.4674; 0.4936 0.9198 0.7335; 0.8448 0.2400 0.9838; 0.6707 0.1672 0.2142; 0.8353 0.2393 0.4630; 0.6740 0.1636 0.7354; 0.8329 0.7601 0.9738; 0.8355 0.9256 0.2141; 0.6611 0.4939 0.4634; 0.8430 0.9244 0.7361", "Y": "0.1626 0.2439 0.4667; 0.1667 0.4187 0.7340; 0.0002 0.6688 0.2210; 0.6636 0.0074 0.4752; 0.8441 0.4030 0.7185; 0.6700 0.4971 0.9814; 0.8348 0.7561 0.4789; 0.6609 0.6741 0.7247", "Sc": "0.1607 0.7576 0.9675; 0.3238 0.9986 0.9776; 0.5015 0.2485 0.9818; 0.3312 0.9932 0.4707; 0.3369 0.1621 0.7266; 0.5016 0.4083 0.7146; 0.3313 0.6728 0.2202; 0.3358 0.5040 0.4644; 0.3289 0.6761 0.7229; 0.6688 0.9990 0.9752; 0.8431 0.4031 0.2287; 0.6561 0.6755 0.2244", "N": "0.9994 0.9993 0.2218; 0.1674 0.2445 0.2108; 0.9839 0.1538 0.4679; 0.1617 0.4252 0.4641; 0.0016 0.9996 0.7322; 0.1512 0.2330 0.7404; 0.0013 0.1602 0.9864; 0.1704 0.4171 0.9894; 0.0151 0.4886 0.2218; 0.1715 0.7699 0.2286; 0.0166 0.6611 0.4865; 0.1507 0.9167 0.4744; 0.0007 0.5218 0.7330; 0.1538 0.7635 0.7236; 0.9878 0.6634 0.9687; 0.1516 0.9244 0.9785; 0.3293 0.0032 0.2251; 0.5024 0.2453 0.2259; 0.3558 0.1660 0.4710; 0.5055 0.4066 0.4654; 0.3272 0.9900 0.7266; 0.5161 0.2373 0.7265; 0.3250 0.1703 0.9806; 0.4847 0.4161 0.9832; 0.3362 0.4912 0.2226; 0.4928 0.7666 0.2194; 0.3274 0.6807 0.4740; 0.4927 0.9034 0.4735; 0.3450 0.5075 0.7280; 0.4882 0.7690 0.7334; 0.3381 0.6646 0.9777; 0.4948 0.9125 0.9807; 0.6642 0.0032 0.2181; 0.8380 0.2315 0.2241; 0.6708 0.1875 0.4698; 0.8460 0.4116 0.4658; 0.6639 0.9999 0.7355; 0.8382 0.2202 0.7293; 0.6821 0.1725 0.9843; 0.8574 0.3996 0.9829; 0.6602 0.4906 0.2375; 0.8230 0.7703 0.2158; 0.6402 0.6592 0.4658; 0.8475 0.9295 0.4794; 0.6655 0.4930 0.7122; 0.8482 0.7667 0.7408; 0.6630 0.6852 0.9813; 0.8453 0.9196 0.9768"}}, "run_times": ["one route's r²SCAN+rVV10 relaxations and elastic bands in our DFT code, with starts and steps from PET-MAD (96 atoms): 736 s on 8 vCPUs (AMD EPYC).", "a search for paths with PET-MAD, and its r²SCAN+rVV10 saddles in our DFT code, 2 runs (96 atoms): 6,720 to 7,376 s each on 8 vCPUs (AMD EPYC, Intel Xeon).", "r²SCAN+rVV10 single points in our DFT code, with a search for lower electronic states and Bader charges (96 atoms): 1,482 s on 8 vCPUs (Intel Xeon).", "the phases, bands and saddle relaxed again in r²SCAN, in our DFT code, with steps from PET-MAD (96 atoms): 1,133 s on 8 vCPUs (Intel Xeon).", "r²SCAN single points in our DFT code, with a search for lower electronic states (96 atoms): 409 s on 8 vCPUs (Intel Xeon).", "the phases, bands and saddle relaxed again in PBEsol, in our DFT code, with steps from PET-MAD (96 atoms): 1,714 s on 8 vCPUs (Intel Xeon).", "PBEsol single points in our DFT code, with a search for lower electronic states (96 atoms): 410 s on 8 vCPUs (Intel Xeon).", "the phases, bands and saddle relaxed again in LDA, in our DFT code, with steps from PET-MAD (96 atoms): 1,014 s on 8 vCPUs (Intel Xeon).", "LDA single points in our DFT code, with a search for lower electronic states (96 atoms): 444 s on 8 vCPUs (Intel Xeon).", "HSE06 single points in our DFT code, with a search for lower electronic states (96 atoms): 1,312 s on 16 vCPUs (AMD EPYC).", "r²SCAN+rVV10 single points in our DFT code, with a search for lower electronic states and Berry phases (96 atoms): 237 s on 16 vCPUs (AMD EPYC).", "r²SCAN single points in our DFT code, with a search for lower electronic states and Berry phases (96 atoms): 537 s on 8 vCPUs (Intel Xeon).", "PBEsol single points in our DFT code, with a search for lower electronic states and Berry phases (96 atoms): 132 s on 8 vCPUs (Intel Xeon).", "LDA single points in our DFT code, with a search for lower electronic states and Berry phases (96 atoms): 558 s on 8 vCPUs (Intel Xeon)."]}